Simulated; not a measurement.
{"formula": "Zr6PdAl2", "space_group": "P-62m", "property": "electric field gradients and quadrupole couplings", "method": {"name": "r²SCAN", "program": "our DFT code", "known_error": "In our tests on 74 crystals, 83 quadrupole couplings of various elements lay typically 10% from the measured ones, and within 25% four times in five, though small ones can be far off."}, "notes": ["The gradients are for atoms at rest. Vzz is the tensor's principal value of largest size. A coupling is the size of eQVzz/h, for the isotope's tabulated quadrupole moment Q (Stone, IAEA, INDC(NDS)-0833, 2021). A site's number counts its element's sites in the structure's order.", "The gradient at Pd is what is left of large parts that cancel. In our repeats of gradients over 0.3 × 10²¹ V/m² that passed our other checks, our DFT code's and VASP's sizes differed by over a quarter at 3 of 36 sites of Pd and 12 of 55 of Pt."], "caution": "Some of these results are doubtful; see the notes after them.", "values": {"sites": {"Zr1": {"Vzz_1e21_V_per_m2": -8.63, "asymmetry": 0.13, "isotope": "91Zr", "quadrupole_coupling_size_MHz": 36.7, "highest_NQR_line_MHz": 11.0}, "Zr2": {"Vzz_1e21_V_per_m2": -0.19, "asymmetry": 0.44, "isotope": "91Zr", "quadrupole_coupling_size_MHz": 0.799, "highest_NQR_line_MHz": 0.231}, "Pd": {"Vzz_1e21_V_per_m2": 19.0, "asymmetry": 0.0, "isotope": "105Pd", "quadrupole_coupling_size_MHz": 303, "highest_NQR_line_MHz": 90.9}, "Al": {"Vzz_1e21_V_per_m2": 3.25, "asymmetry": 0.0, "Vzz_axis": "along c", "isotope": "27Al", "quadrupole_coupling_size_MHz": 11.5, "highest_NQR_line_MHz": 3.46}}}, "structure": {"cell": {"a": 8.021, "c": 3.378}, "sites": [["Zr", "3f", 0.4024, 0, 0], ["Zr", "3g", 0.7337, 0, 0.5], ["Pd", "1a", 0, 0, 0], ["Al", "2d", "1/3", "2/3", 0.5]], "relaxed_in": "r²SCAN", "starting_structure": "a calculated one from the Alexandria database"}, "ground_state": {"method": "r²SCAN", "program": "our DFT code", "energy_above_hull_meV_per_atom": 22, "magnetic_order": "none"}, "notes_on_the_results": {"notes": ["By Löwdin's projections, Al's p orbital along the axis of Vzz holds 0.71 electrons, and the two across it 0.92 each on average. These counts move charge from anions to cations, so they compare only between sites with like neighbours, and to about 0.03 electron. In our tests such counts followed large changes of a gradient, but not always those of about 10%.", "At Zr1, Zr2 and Pd, a coarser mesh of k-points may change the gradient by up to a quarter, or by 0.04 × 10²¹ V/m² where it is small."]}, "run_times": {"this_property": ["Our DFT code, r²SCAN single point with electric field gradients (9 atoms, 2,400 k-points): 17 s on 16 vCPUs (AMD EPYC).", "Our DFT code, r²SCAN single point with electric field gradients (9 atoms, 1,216 k-points): 38 s on 4 vCPUs (AMD EPYC).", "Our DFT code, r²SCAN single point (9 atoms, 540 k-points): 27 s on 4 vCPUs (AMD EPYC).", "Together these used 8.9 vCPU-minutes."]}}